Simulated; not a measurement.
{"formula": "AlN", "crystal": "AlN", "space_group": "P6_3mc", "property": "how much a point defect lowers the lattice thermal conductivity", "of": {"defect": "H between the atoms", "charge": 1, "unpaired_electrons": 0, "masses_amu": {"H": 1.0}, "1e20_per_cm3_as_percent_of_the_atoms": 0.1}, "series": ["Defects between the atoms in AlN, at a charge of +1, as scatterers of heat", "H between the atoms in AlN, at each charge, as a scatterer of heat", "H between the atoms in different crystals, at a charge of +1, as a scatterer of heat"], "method": {"programs": "VASP 6.6.1 for the forces, phono3py 4.13 for three-phonon scattering and the Boltzmann equation, FourPhonon 1.3 for four-phonon scattering, and our own scripts for the sum over the three lowest branches, isotope scattering (by Tamura's formula), relaxations, force constants and T-matrix", "steps": ["The defect's spin and starting structure were taken from a separate search of ours in VASP, among several structures. By that search's energies in r²SCAN, set against HSE06's band edges, this is its stable charge for Fermi levels from 0 to 3.25 eV above the valence-band top, in a gap of 5.6 eV.", "It was relaxed in r²SCAN in supercells of 72 and 192 sites, and from r²SCAN's structure in HSE06 and in PBEsol in 72, each at that method's own lattice constants, in a uniform background charge. Since one k-point can distort a defect in the small supercell, r²SCAN relaxed it there with 3 symmetric ones, and the force that one alone then leaves was taken out of the other two methods' relaxations. Its distances and stretching constants are given for the large supercell in r²SCAN, and for the small one in the other two.", "In each of those, force constants were calculated for the guest and its first neighbours, and for any far-moved or spin-bearing atoms and their neighbours, by moves of ±0.02 Å, with symmetry used for equivalent atoms. In r²SCAN's small supercell that was done for the nearest 18 atoms, out to about the second neighbours, and every method takes the outer ones' part from there. HSE06 and PBEsol take the change from the small supercell to the large one from r²SCAN. Further out, to about 9 Å, the change in the force constants comes from the defect's strain and the pure crystal's third-order constants.", "Each phonon's rate of scattering is the T-matrix's, which holds to all orders for one defect in an endless crystal (after Mingo and others, 2010). It's averaged over the defect's orientations, multiplied by the concentration, and added to the phonon's other rates. A rate that is given for a frequency is a weighted mean over the phonons within about 12% of it, each scaled to it as the fourth power (or within about 20% and as the square, for the pure crystal's). So near a sharp resonance it can be far from the rate at that very frequency. Mass and bonds interfere, so their separate parts don't add up to the whole. A resonance here is a frequency at which one scattering channel's phase shift rises through an odd multiple of π/2, where that channel scatters as strongly as it can. It may be sharp or very broad, and is counted only if the shift goes on by at least 0.1π before it falls back. The shifts are found with the crystal's spectrum smoothed over about 0.2% of its highest frequency, so a resonance that needs a sharper feature of that spectrum, such as a flat band's edge, isn't counted. In 200 tests on coarser grids of frequencies and wavevectors, 96% gave the same result within 3%. In the others the lowest resonance moved by up to 60%, or was found on only one grid.", "The pure crystal was relaxed in each method, at 0 K and with no thermal expansion. HSE06's was relaxed in r²SCAN with the hybrid's change in the forces and stress added, as found in a supercell of 72 atoms.", "Its harmonic force constants come from moving each atom by ±0.02 Å, in r²SCAN in a supercell of 192 atoms. HSE06's and PBEsol's are those, plus the method's own difference from r²SCAN in 72 atoms. Each supercell has one k-point, away from Γ, and a cutoff of 420 eV. The dipoles' long-range part has VASP's Born charges in PBEsol, and the electronic permittivity in r²SCAN from our DFT code. It's multiplied by 1.01 in HSE06 and 0.92 in PBEsol, as fitted to their distant force constants.", "Its third- and fourth-order constants were fitted to the forces in small, randomly shaken supercells, in r²SCAN and in PBEsol. HSE06 has no fit of its own. It takes r²SCAN's, with the third order multiplied by 0.99, the ratio of the two methods' cubic forces in one shaken supercell.", "The conductivity is the lattice's alone, with three-phonon, four-phonon and natural isotope scattering, and is a mean over directions unless one is named. Relaxation times were summed over a mesh of 10,625 wavevectors, except in the three lowest branches, which our own script summed over 6,000 distinct ones that crowd towards Γ. There the three- and four-phonon rates are interpolated, with the three-phonon ones near Γ calculated on meshes two and four times as fine. For longer waves than were calculated, both are taken to fall as the square of the frequency. What the full solution of the Boltzmann equation adds to the relaxation times' result was taken from a mesh of 2,025 wavevectors, and the tunnelling between branches was added."], "known_error": "This method missed our pass mark against measurements at 300 K. For 11 impurities that give few free carriers, r²SCAN's added thermal resistivity is typically off by a factor of 1.6, either way, where the mark was 1.5. The worst three are off by 2.5 to 3, and the conductivity itself typically by 22%. Of 21 pairs of their samples that differ clearly, 15 are in the right order. A twelfth impurity gave no result. No interstitial is in that check. It's much worse for dopants that give free carriers. For five in Si, 3C-SiC and GaN, the measured added resistivity is typically four times r²SCAN's, and can be far more, probably because the carriers' own scattering is left out. So these values aren't those of a crystal with that many free carriers. The change in the force constants is cut off beyond the nearest atoms, in every method alike. Against r²SCAN's own forces for a frozen sound wave, on ten dopants, that put the bonds' part of the scattering off by about 10% in the middle of the acoustic band, and by a typical factor of 1.5 (2.7 at worst) at the lowest frequencies tested, either way. Against published calculations of 12 defects, r²SCAN's added resistivity is within 40% for nine. For three shallow dopants it's about two to four times smaller than theirs, which we haven't explained."}, "results": {"r²SCAN": {"mean_conductivity_at_300_K_without_free_carriers_W_per_m_K": {"pure": 339, "1e17 per cm³": 337, "1e18 per cm³": 321, "1e19 per cm³": 259, "1e20 per cm³": 130, "1e21 per cm³": 38.8}, "defects_per_cm3_that_lower_it_by": {"a tenth": 2.4e+18, "half": 5.1e+19}, "with_1e20_defects_per_cm3": {"fall_at_300_K_percent": 62, "added_thermal_resistivity_at_300_K_m_K_per_kW": 4.8, "conductivity_at_300_K_with_part_of_the_scattering_W_per_m_K": {"the change of the bonds alone, as if the guest had no mass": 131}, "other_conductivities_W_per_m_K": {"across c, at 300 K": {"pure": 347, "with_defects": 136}, "along c, at 300 K": {"pure": 324, "with_defects": 117}, "at 200 K": {"pure": 724, "with_defects": 178}, "at 400 K": {"pure": 219, "with_defects": 104}, "at 600 K": {"pure": 129, "with_defects": 75.1}, "with boundaries that limit free paths to 20 nm, at 300 K": {"pure": 36.8, "with_defects": 27.8}, "with boundaries that limit free paths to 100 nm, at 300 K": {"pure": 103, "with_defects": 56.8}, "with boundaries that limit free paths to 1000 nm, at 300 K": {"pure": 227, "with_defects": 89.3}}, "below_which_half_of_the_heat_is_carried_by_relaxation_times_at_300_K": {"frequency_THz": {"pure": 5.4}, "free_path_nm": {"pure": 280}}, "mean_scattering_rates_of_phonons_at_300_K_per_ns": {"2 THz": {"by_the_defects": 7.0, "by_their_bonds_alone": 5.7, "in_the_pure_crystal": 3.2}, "3 THz": {"by_the_defects": 170, "in_the_pure_crystal": 7.0}, "4 THz": {"by_the_defects": 310, "in_the_pure_crystal": 13}, "6 THz": {"by_the_defects": 67, "by_their_bonds_alone": 98, "in_the_pure_crystal": 32}, "8 THz": {"by_the_defects": 100, "by_their_bonds_alone": 100, "in_the_pure_crystal": 63}, "12 THz": {"by_their_bonds_alone": 130}}}, "lowest_resonance": {"frequency_THz": 3.6}, "the_guest's_neighbours": [{"to": "1 N", "distance_Å": 1.01, "stretching_constant_eV_per_Å2": 40.2}, {"to": "1 Al", "distance_Å": 1.96, "stretching_constant_eV_per_Å2": 1.7}, {"to": "3 Al", "distance_Å": 2.34, "stretching_constant_eV_per_Å2": 1.4}], "principal_stiffnesses_against_moving_that_atom_alone_eV_per_Å2": {"H": [0.9, 0.9, 45.4]}}, "HSE06": {"mean_conductivity_at_300_K_without_free_carriers_W_per_m_K": {"pure": 334, "1e17 per cm³": 332, "1e18 per cm³": 315, "1e19 per cm³": 253, "1e20 per cm³": 126, "1e21 per cm³": 36.6}, "defects_per_cm3_that_lower_it_by": {"a tenth": 2.2e+18, "half": 5e+19}, "with_1e20_defects_per_cm3": {"fall_at_300_K_percent": 62, "added_thermal_resistivity_at_300_K_m_K_per_kW": 5.0, "conductivity_at_300_K_with_part_of_the_scattering_W_per_m_K": {"the change of the bonds alone, as if the guest had no mass": 127}, "other_conductivities_W_per_m_K": {"across c, at 300 K": {"pure": 342, "with_defects": 132}, "along c, at 300 K": {"pure": 320, "with_defects": 114}, "at 200 K": {"pure": 712, "with_defects": 170}, "at 400 K": {"pure": 216, "with_defects": 101}, "at 600 K": {"pure": 127, "with_defects": 73.5}, "with boundaries that limit free paths to 20 nm, at 300 K": {"pure": 36.8, "with_defects": 27.8}, "with boundaries that limit free paths to 100 nm, at 300 K": {"pure": 102, "with_defects": 56.7}, "with boundaries that limit free paths to 1000 nm, at 300 K": {"pure": 224, "with_defects": 88.4}}, "below_which_half_of_the_heat_is_carried_by_relaxation_times_at_300_K": {"frequency_THz": {"pure": 5.3}, "free_path_nm": {"pure": 280}}, "mean_scattering_rates_of_phonons_at_300_K_per_ns": {"2 THz": {"by_the_defects": 11, "by_their_bonds_alone": 8.2, "in_the_pure_crystal": 3.3}, "3 THz": {"by_the_defects": 310, "by_their_bonds_alone": 130, "in_the_pure_crystal": 7.1}, "4 THz": {"by_the_defects": 230, "by_their_bonds_alone": 390, "in_the_pure_crystal": 14}, "6 THz": {"by_the_defects": 65, "by_their_bonds_alone": 91, "in_the_pure_crystal": 32}, "8 THz": {"by_the_defects": 100, "by_their_bonds_alone": 100, "in_the_pure_crystal": 65}, "12 THz": {"by_their_bonds_alone": 130}}}, "lowest_resonance": {"frequency_THz": 3.4}, "the_guest's_neighbours": [{"to": "1 N", "distance_Å": 1.01, "stretching_constant_eV_per_Å2": 41.9}, {"to": "1 Al", "distance_Å": 1.97, "stretching_constant_eV_per_Å2": 2.1}, {"to": "3 Al", "distance_Å": 2.33, "stretching_constant_eV_per_Å2": 1.4}], "principal_stiffnesses_against_moving_that_atom_alone_eV_per_Å2": {"H": [0.9, 0.9, 47.3]}}, "PBEsol": {"mean_conductivity_at_300_K_without_free_carriers_W_per_m_K": {"pure": 308, "1e17 per cm³": 304, "1e18 per cm³": 287, "1e19 per cm³": 230, "1e20 per cm³": 108, "1e21 per cm³": 24.0}, "defects_per_cm3_that_lower_it_by": {"a tenth": 1.8e+18, "half": 4.5e+19}, "with_1e20_defects_per_cm3": {"fall_at_300_K_percent": 65, "added_thermal_resistivity_at_300_K_m_K_per_kW": 6.0, "conductivity_at_300_K_with_part_of_the_scattering_W_per_m_K": {"the change of the bonds alone, as if the guest had no mass": 103}, "other_conductivities_W_per_m_K": {"across c, at 300 K": {"pure": 314, "with_defects": 113}, "along c, at 300 K": {"pure": 297, "with_defects": 98.9}, "at 200 K": {"pure": 644, "with_defects": 134}, "at 400 K": {"pure": 201, "with_defects": 89.4}, "at 600 K": {"pure": 118, "with_defects": 66.1}, "with boundaries that limit free paths to 20 nm, at 300 K": {"pure": 35.5, "with_defects": 27.3}, "with boundaries that limit free paths to 100 nm, at 300 K": {"pure": 97.6, "with_defects": 56.7}, "with boundaries that limit free paths to 1000 nm, at 300 K": {"pure": 211, "with_defects": 87.9}}, "below_which_half_of_the_heat_is_carried_by_relaxation_times_at_300_K": {"frequency_THz": {"pure": 5.2}, "free_path_nm": {"pure": 260}}, "mean_scattering_rates_of_phonons_at_300_K_per_ns": {"2 THz": {"in_the_pure_crystal": 3.7}, "3 THz": {"in_the_pure_crystal": 7.8}, "4 THz": {"by_the_defects": 51, "by_their_bonds_alone": 85, "in_the_pure_crystal": 15}, "6 THz": {"by_the_defects": 50, "by_their_bonds_alone": 62, "in_the_pure_crystal": 36}, "8 THz": {"by_the_defects": 100, "by_their_bonds_alone": 100, "in_the_pure_crystal": 70}, "12 THz": {"by_the_defects": 140, "by_their_bonds_alone": 120, "in_the_pure_crystal": 180}}}, "lowest_resonance": {"frequency_THz": 1.7}, "the_guest's_neighbours": [{"to": "1 N", "distance_Å": 1.02, "stretching_constant_eV_per_Å2": 37.2}, {"to": "1 Al", "distance_Å": 1.96, "stretching_constant_eV_per_Å2": 2.0}, {"to": "3 Al", "distance_Å": 2.34, "stretching_constant_eV_per_Å2": 1.4}], "principal_stiffnesses_against_moving_that_atom_alone_eV_per_Å2": {"H": [0.7, 0.7, 42.4]}}}, "structure": {"host": {"cell_in_Å": {"r²SCAN": {"a": 3.105, "c": 4.976}, "HSE06": {"a": 3.104, "c": 4.975}, "PBEsol": {"a": 3.113, "c": 4.982}}, "sites_in_r²SCAN": [["Al", "2b", 0.3333, 0.6667, 0.0017], ["N", "2b", 0.3333, 0.6667, 0.3833]], "starting_structure": "a measured one from the Crystallography Open Database"}, "the_guest's_place_in_r²SCAN_as_fractions_of_the_cell": [0.666, 0.333, 0.728], "nearby_atoms_in_r²SCAN_in_Å_from_the_guest_with_x_along_a_and_y_in_the_plane_of_a_and_b": [["H", 0.0, 0.0, 0.0], ["N", 0.0, 0.0, 1.01], ["Al", 0.0, 0.0, -1.96], ["Al", -1.6, 0.92, 1.43], ["Al", 0.0, -1.85, 1.43], ["Al", 1.6, 0.92, 1.43], ["N", -1.58, 0.91, -1.78], ["N", 0.0, -1.83, -1.78], ["N", 1.58, 0.91, -1.78], ["N", -1.55, 2.68, 0.77], ["N", 1.55, -2.68, 0.77], ["N", 3.1, 0.0, 0.77], ["N", 1.55, 2.68, 0.77], ["N", -3.1, 0.0, 0.77], ["N", -1.54, -2.68, 0.77], ["Al", -1.55, 2.69, -1.12], ["Al", 1.56, -2.69, -1.12], ["Al", 3.11, 0.0, -1.12], ["Al", 1.55, 2.69, -1.12], ["Al", -3.1, 0.0, -1.12], ["Al", -1.55, -2.69, -1.12]]}, "notes": {"on all the methods": ["These values are for this defect alone, spread at random, with no clusters or precipitates. The higher concentrations may be far more than the crystal can dissolve.", "A charged defect comes with free carriers or with other defects that balance its charge, and their own scattering is left out, as is any heat that carriers conduct. For a shallow dopant, the free carriers can scatter more than the dopant does.", "The charge's pull on the ions is included only within the supercell. In 16 tests in r²SCAN, carrying it on to 11 Å by Coulomb's law typically raised the added resistivity by about 10% (from −4 to +21%), so it's probably a little low here, unless other charges screen that pull. The rates at the lowest frequencies typically rose by half, and at most nearly threefold, while some others fell. In 56 more tests it moved the lowest resonance by over 10% in about a tenth, and at most by a factor of two.", "Spin–orbit coupling is left out.", "In r²SCAN, the added resistivity at 1e20 per cm³ changes by 1.9% without the finest mesh of wavevectors, by relaxation times, and by under 0.1% if the second neighbours' own force constants come from the strain alone.", "The pure crystal's own force constants and scattering rates were calculated once beforehand, in 203 core-hours, which the runs below leave out.", "VASP prints its BRMIX warning once in a charged cell's first, rough run, since that starts from neutral atoms' density. That one is harmless."], "on r²SCAN": ["The guest is held so loosely that it would move by 0.35 Å (root mean square) along its softest direction at 300 K, against 0.05 Å in the pure crystal. Harmonic force constants describe that poorly, so these values are rough."], "on HSE06": ["The guest is held so loosely that it would move by 0.36 Å (root mean square) along its softest direction at 300 K, against 0.05 Å in the pure crystal. Harmonic force constants describe that poorly, so these values are rough.", "Left free, it lost some of the symmetry of r²SCAN's structure in the small supercell, but gained under 1 meV by that. The single k-point lacks that symmetry too and is the likely cause, so it was relaxed again with the symmetry held, and that is the structure used."], "on PBEsol": ["The guest is held so loosely that it would move by 0.73 Å (root mean square) along its softest direction at 300 K, against 0.06 Å in the pure crystal. Harmonic force constants describe that poorly, so these values are rough.", "Left free, it lost some of the symmetry of r²SCAN's structure in the small supercell, but gained under 1 meV by that. The single k-point lacks that symmetry too and is the likely cause, so it was relaxed again with the symmetry held, and that is the structure used."]}, "run_times": ["r²SCAN relaxation in VASP, 2 runs (73 to 193 atoms): 746 to 1,503 s each on 32 vCPUs (AMD EPYC).", "r²SCAN relaxation in VASP (73 atoms): 90 s on 16 vCPUs (AMD EPYC).", "r²SCAN force constants in VASP (73 atoms): 1,745 s on 16 vCPUs (AMD EPYC).", "the change in the force constants, and the supercell's stability, 4 runs: 2 to 3 s each on 4 vCPUs (AMD EPYC, Intel Xeon).", "r²SCAN force constants in VASP, 3 runs (193 atoms): 1,466 to 2,746 s each on 32 vCPUs (AMD EPYC).", "the T-matrix, and the Boltzmann equation in phono3py, 3 runs: 177 to 253 s each on 16 vCPUs (AMD EPYC, Intel Xeon).", "the scattering's phase shifts, for any resonances, 3 runs: 70 to 73 s each on 16 vCPUs (Intel Xeon).", "HSE06 relaxation in VASP, 2 runs (73 atoms): 232 to 696 s each on 16 vCPUs (AMD EPYC, Intel Xeon).", "HSE06 force constants in VASP, 2 runs (73 atoms): 526 to 2,250 s each on 16 vCPUs (AMD EPYC, Intel Xeon).", "PBEsol relaxation in VASP, 2 runs (73 atoms): 61 to 79 s each on 16 vCPUs (AMD EPYC).", "PBEsol force constants in VASP (73 atoms): 712 s on 16 vCPUs (Intel Xeon)."]}